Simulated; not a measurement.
{"property": "core-level binding energies and their shifts (XPS)", "surface": "α-cristobalite SiO₂(101) with 4.9 OCH₃ per nm²", "species": "AlMe3 (trimethylaluminium), after a reaction on the surface. It is split into C2H6Al (bonded to the surface's O) and C2H6 (with CH3 from the slab, with no bond to the surface). Within the adsorbate 1 Al–C bond opened. Within the slab 1 C–O bond opened.", "structure_from": "r²SCAN+rVV10 in our DFT code relaxed it, after a search with a learned potential. That search was for the whole adsorbate and met this product on the way, so other products may lie lower, and the barrier to it wasn't calculated. In that functional it lies at -3.28 eV from the clean slab and the free adsorbate.", "series": ["Core levels of the products of the adsorption of the methylaluminium chlorides on α-cristobalite SiO₂(101) with 4.9 OCH₃ per nm², changing the number of Cl", "Core levels of the products of the adsorption of compounds of Al on α-cristobalite SiO₂(101) with 4.9 OCH₃ per nm², changing the ligands", "Core levels of the products of the adsorption of the compounds MMe3 on α-cristobalite SiO₂(101) with 4.9 OCH₃ per nm², changing the central atom M", "Core levels of the products of the adsorption of AlMe3 on α-cristobalite SiO₂(101), changing how the surface is ended"], "slab": "The slab was cut from the bulk crystal, with two sheets of tetrahedra. Its lowest layers are held at the bulk's places, and their cut bonds are capped with H. Its top was annealed with the learned potential PET-MAD-S 1.6, and r²SCAN+rVV10 then chose among several forms. Here its cell has 64 O, 32 Si, 41 H, 11 C and Al in all, on 1.63 nm², which makes 0.61 of the added species per nm².", "definition": "A binding energy is the energy that takes one electron out of that atom's core shell, with the other electrons relaxed and the nuclei held, as in the main line of an X-ray photoelectron spectrum (XPS). It counts from the clean face's vacuum level, with the substrate's own lines held where they are on the clean face, as spectra are aligned in practice. A measured spectrum counts from the sample's Fermi level, and so lies several eV lower, so it's the distances between the lines here, the substrate's included, that compare with one. A shift is this line less the other, so that a positive one is a higher binding energy. Its initial-state part is the change in the depth of the shell's Kohn–Sham level without a hole, and its final-state part is the rest, which is negative where the hole is better screened. Satellites, multiplets and vibrations are left out.", "method": "Plane-wave PAW DFT in VASP 6.6.1, in r²SCAN, HSE06 and PBEsol, all on that one structure, with a cutoff of 450 eV, real-space projectors, Gaussian smearing of 0.05 eV, the Γ point, and the Coulomb kernel cut off across the vacuum. The PAW files are O, Si_GW, H, C and Al_GW. Each energy is the difference of two self-consistent total energies, with and without the hole (ΔSCF). The hole is spherical and has no spin, and the rest of the core is frozen. The runs have no spin. The electron leaves the slab. Our own classical correction turns the thin slab, with a hole in every cell, into a thick solid with one hole. It treats the hole as a charge in a layered dielectric (after Komsa and Pasquarello, Phys. Rev. Lett. 110, 095505, 2013), whose permittivity is the slab's own answer to a field in r²SCAN. With a hole the bands' fillings are held, with few or no empty bands, so VASP's warnings of too few bands and of their order are expected. The energy is minimised until a step gains under 3 meV, or for at most 16 steps (twice, if those still gain over 30), in PBEsol from the ground state's orbitals, and then in each other functional from the last one's. That aims at the state which grows out of the ground state, though where the hole pulls an empty level down, electrons can drift into it. Charges are Bader's, from critic2, and count the hole's own. They're only a rough guide to a shift, since a hole makes its atom's basin swell, and the border between two atoms of one element moves easily. So a species' gain of Bader electrons overstates what the hole draws from the slab, most of all where its atom is bonded to the surface. A bond here is a distance within about 0.4 Å of the sum of two covalent radii. For H that is 0.3 Å, so a line's fragment may be named without an H that bridges to the surface.", "scale": "The calculation gives only differences, so each functional is made to match one measured line of each element, which no shift depends on: Al 2p3/2 at 72.7 eV from the Fermi level in aluminium (as given by Preobrajenski et al., 2021), with HSE06 made to match r²SCAN on AlCl3 gas instead; C 1s at 290.84 eV in CH4 gas (as given by Wang and Chong, 2025); O 1s at 539.9 eV in H2O gas (as given by Ozaki et al., 2016); Si 2p3/2 at 107.1 eV in SiH4 gas (our estimate from the 107.3 eV that Ozaki et al., 2016 give for Si 2p, which we take for the doublet's centre). ", "known_errors": "Our lab check was on OH, water and small molecules on oxides, half of them on TiO₂. r²SCAN missed 14 measured shifts between two lines of one element in one sample by 0.30 eV on average, or 11% of their mean size (HSE06 by 0.31 eV and PBEsol by 0.29 eV), and by 1.1 at most, and had the right sign in 14 of the 14 of 0.2 eV or more. It missed 4 distances between lines of unlike elements by 0.34 eV on average, or 0.16% (HSE06 by 0.26 eV and PBEsol by 0.53 eV), and by 0.5 at most. That met our own marks. It had no case like this one, with such a species on this sort of substrate, so these values' errors may be larger. The scale of Al is set in a metallic crystal, and carries over to other materials less well. On such scales r²SCAN's binding energies of gases were off from measurements by -0.1 to +0.1 eV for Sn, -1.2 to -0.3 eV for Ti, -1.1 to -0.3 eV for Cr, +0.3 to +0.4 eV for Fe and +0.2 to +0.9 eV for Co (at most 0.3%), and no other element was tested. A distance between such a line and another element's has that error too, and shifts between like compounds should be surer. On the molecules by which we chose the PAW files, r²SCAN's shifts differed on average from those of all-electron PySCF, whose whole core relaxes, by 0.15 eV for Al (6%; 6 molecules; 0.09 eV in the final-state part alone), 0.05 eV for C (1%; 10 molecules; 0.03 eV in the final-state part alone), 0.03 eV for O (2%; 8 molecules; 0.05 eV in the final-state part alone) and 0.18 eV for Si (7%; 6 molecules; 0.11 eV in the final-state part alone). In tests on a few insulators and semiconductors, a line moved by 0.03 eV on average and 0.16 at most with the holes twice as far apart, at the same coverage (21 holes, in PBEsol); by 0.03 eV on average and 0.10 at most with a thicker slab (9 holes, in PBEsol); by 0.01 eV on average and 0.08 at most with a finer k-mesh (15 holes, in PBEsol); by 0.03 eV on average and 0.13 at most with a cutoff of 600 eV and exact projectors (9 holes, in r²SCAN). Between our thin slabs of one compound, the distance of the substrate's own lines from each other varies by up to about 0.4 eV (0.7 in SrTiO₃). No shift of a surface species from a free molecule was checked against measurements, and such a one also has the error of the face's vacuum level. The lines are for this coverage, and include the field of the species in the other cells. In three PBEsol tests outside metals, a quarter of the coverage moved a line by 0.14 to 0.37 eV, or 14 to 27% of the species' change to the vacuum level. A line also depends on its structure: bonds 0.02 Å shorter moved one molecule's Hf 4f by 0.22 eV.", "substrate": {"about": "Its own lines are of a hole on one atom near the clean slab's middle, which is only 5 Å under its outermost atoms, moved by their initial-state shifts to the mean of that element's atoms there.", "binding_energy_eV": {"Si 2p3/2": {"r²SCAN": 107.61, "HSE06": 107.63, "PBEsol": 107.39}, "O 1s": {"r²SCAN": 536.85, "HSE06": 536.8, "PBEsol": 536.86}}, "electronic_permittivity_in_the_slab's_middle_in_r²SCAN": 2.2, "change_of_the_vacuum_level_from_the_clean_face's_in_r²SCAN_eV": 0.31}, "lines": [{"line": "Al 2p3/2", "atom": "Al1", "which_is": "Al in C2H6Al, bonded to 2 C, and to 2 O of the surface", "atoms_like_it_with_itself": 1, "bond_lengths_ang": {"C": [1.96, 1.96], "surface O": [1.75, 2.04]}, "height_over_the_clean_face's_outermost_heavy_atom_ang": 0.0, "binding_energy_eV": {"r²SCAN": 77.81, "HSE06": 77.76, "PBEsol": 77.71}, "shifts": [{"from": "free AlMe3's Al bonded to 3 C", "eV": {"r²SCAN": -1.53, "HSE06": -1.55, "PBEsol": -1.61}, "initial-state_part_in_r²SCAN_eV": -0.72, "final-state_part_in_r²SCAN_eV": -0.81}], "in_r²SCAN": {"bader_charge_without_and_with_the_hole_e": [2.37, 2.58], "species'_gain_of_bader_electrons_with_the_hole": 0.29, "correction_for_the_hole's_images_already_included_eV": 2.14}}, {"line": "C 1s", "atom": "C2", "which_is": "C in CH3, bonded to 3 H, and to C of the surface", "atoms_like_it_with_itself": 1, "bond_lengths_ang": {"H": [1.09, 1.09, 1.09], "surface C": [1.52]}, "height_over_the_clean_face's_outermost_heavy_atom_ang": 0.9, "binding_energy_eV": {"r²SCAN": 289.15, "HSE06": 289.15, "PBEsol": 289.13}, "shifts": [{"from": "free AlMe3's C bonded to 3 H and Al", "eV": {"r²SCAN": -0.31, "HSE06": -0.33, "PBEsol": -0.41}, "initial-state_part_in_r²SCAN_eV": 0.13, "final-state_part_in_r²SCAN_eV": -0.44}], "in_r²SCAN": {"bader_charge_without_and_with_the_hole_e": [-0.03, -1.12], "species'_gain_of_bader_electrons_with_the_hole": 0.63, "correction_for_the_hole's_images_already_included_eV": 2.21}}, {"line": "C 1s", "atom": "C3", "which_is": "C in C2H6Al, bonded to 3 H and Al", "atoms_like_it_with_itself": 2, "bond_lengths_ang": {"H": [1.09, 1.09, 1.1], "Al": [1.96]}, "height_over_the_clean_face's_outermost_heavy_atom_ang": 0.7, "binding_energy_eV": {"r²SCAN": 287.61, "HSE06": 287.64, "PBEsol": 287.7}, "shifts": [{"from": "free AlMe3's C bonded to 3 H and Al", "eV": {"r²SCAN": -1.84, "HSE06": -1.84, "PBEsol": -1.84}, "initial-state_part_in_r²SCAN_eV": -1.04, "final-state_part_in_r²SCAN_eV": -0.8}], "in_r²SCAN": {"bader_charge_without_and_with_the_hole_e": [-0.65, -1.36], "species'_gain_of_bader_electrons_with_the_hole": 0.15, "range_of_the_like_atoms'_initial-state_shifts_from_this_one_eV": [0.0, 0.08], "correction_for_the_hole's_images_already_included_eV": 2.18}}, {"line": "O 1s", "atom": "O4", "which_is": "surface O bonded to Si, and to Al of the species", "atoms_like_it_with_itself": 1, "bond_lengths_ang": {"Si": [1.59], "species Al": [1.75]}, "height_over_the_clean_face's_outermost_heavy_atom_ang": -1.3, "binding_energy_eV": {"r²SCAN": 535.47, "HSE06": 535.4, "PBEsol": 535.52}, "shifts": [{"from": "the substrate's own line", "eV": {"r²SCAN": -1.38, "HSE06": -1.4, "PBEsol": -1.34}, "initial-state_part_in_r²SCAN_eV": -1.26, "final-state_part_in_r²SCAN_eV": -0.12}], "in_r²SCAN": {"bader_charge_without_and_with_the_hole_e": [-1.63, -0.9], "correction_for_the_hole's_images_already_included_eV": 2.04}}, {"line": "C 1s", "atom": "C5", "which_is": "surface C bonded to 3 H, and to C of the species", "atoms_like_it_with_itself": 1, "bond_lengths_ang": {"H": [1.09, 1.09, 1.09], "species C": [1.52]}, "height_over_the_clean_face's_outermost_heavy_atom_ang": 1.6, "binding_energy_eV": {"r²SCAN": 289.44, "HSE06": 289.44, "PBEsol": 289.43}, "in_r²SCAN": {"bader_charge_without_and_with_the_hole_e": [0.14, -1.1], "correction_for_the_hole's_images_already_included_eV": 2.27}}, {"line": "O 1s", "atom": "O6", "which_is": "surface O bonded to C and Si, and to Al of the species", "atoms_like_it_with_itself": 1, "bond_lengths_ang": {"C": [1.46], "Si": [1.67], "species Al": [2.04]}, "height_over_the_clean_face's_outermost_heavy_atom_ang": -0.9, "binding_energy_eV": {"r²SCAN": 538.26, "HSE06": 538.23, "PBEsol": 538.29}, "shifts": [{"from": "the substrate's own line", "eV": {"r²SCAN": 1.41, "HSE06": 1.43, "PBEsol": 1.43}, "initial-state_part_in_r²SCAN_eV": 1.43, "final-state_part_in_r²SCAN_eV": -0.02}], "in_r²SCAN": {"bader_charge_without_and_with_the_hole_e": [-1.45, -0.84], "correction_for_the_hole's_images_already_included_eV": 2.07}}], "agreement_of_the_functionals": {"shifts_whose_sign_they_agree_on": 5, "shifts_whose_sign_they_disagree_on": 0, "their_mean_span": "0.05 eV, or 4% of the shifts' mean size"}, "clean_face's_top_atoms'_binding_energies_in_r²SCAN_eV": ["C bonded to 3 H and O, 0.0 Å deep: 291.12", "O bonded to C and Si, 0.8 Å deep: 537.05", "O bonded to 2 Si, 2.3 Å deep: 537.03", "O bonded to C and Si, 1.3 Å deep: 537.11", "O bonded to 2 Si, 2.7 Å deep: 536.99"], "structure": {"about": "In Å, with z along the outward normal. The atoms with lines are numbered, and the rest of the species and the slab's nearest atoms follow.", "cell_ang": [[12.857, 0.0, 0.0], [-2.052, 12.692, 0.0], [0.0, 0.0, 22.0]], "atoms": ["Al1 0.00 0.00 0.00", "C2 -3.60 -0.71 0.90", "C3 0.17 -1.82 0.72", "O4 -1.15 0.04 -1.32", "C5 -4.95 -0.60 1.58", "O6 1.81 0.38 -0.85", "H -0.79 -2.08 1.19", "H 0.94 -1.95 1.48", "H 0.35 -2.55 -0.07", "H -3.43 -1.71 0.48", "H -3.50 0.00 0.07", "H -2.78 -0.51 1.60", "C -0.05 1.52 1.23", "H -1.07 1.73 1.57", "H 0.56 1.35 2.13", "H 0.32 2.43 0.76", "H -5.77 -0.76 0.88", "H -5.09 0.38 2.04", "H -5.06 -1.34 2.38", "C 2.91 -0.18 -0.06", "Si -1.53 -0.62 -2.71", "Si 2.16 1.03 -2.35", "H 2.65 -0.05 0.99", "H 3.02 -1.23 -0.31", "H 3.83 0.37 -0.29", "H -0.52 4.50 0.64", "H -5.25 -3.00 -0.10", "H -4.10 2.28 0.13", "O 2.38 -3.30 -1.27", "O 0.86 1.88 -2.72", "O -1.07 0.41 -3.89", "H -2.16 4.05 1.16", "H 1.82 -4.71 0.16", "O -0.71 -2.01 -2.90", "H 2.96 -3.45 0.69", "O 2.38 -0.16 -3.40", "O 3.47 1.97 -2.23", "H -5.71 1.55 -0.09", "O -3.10 -0.98 -2.95", "C 2.69 -4.11 -0.14"]}, "run_times": ["the ground state of a slab in VASP, in PBEsol and then r²SCAN and then HSE06, with its answer to a field (149 atoms): 1,358 s on 16 vCPUs (AMD EPYC).", "a core hole of a slab in VASP, in PBEsol and then r²SCAN and then HSE06, 6 runs (149 atoms): 601 to 1,681 s each on 16 vCPUs (AMD EPYC, Intel Xeon)."]}